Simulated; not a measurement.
{"formula": "Sr6Al7O16F", "space_group": "I-42d", "property": "relaxed structure and formation energy", "method": {"name": "r²SCAN", "program": "dft", "known_error": "On oxides and halides in our tests, it missed measured formation enthalpies by 0.07 eV per atom and volumes by 1% on average. Its competing phases and elements may have used any of our builds. Put on one zero, their energies agreed within 0.13 meV per atom in nine of ten, but about one magnetic run in fifty ended in another state."}, "notes": ["A learned potential took the relaxation's first steps, and DFT finished it. No distortion of lower symmetry was looked for, except any that an order of spins or orbitals brings, so the crystal may be unstable against one.", "The hull is built from a list of measured and predicted phases of these elements, in the same method. Most of those were relaxed by a learned potential and then loosely by DFT, which in a few left the potential's cell as it was.", "A label such as Sr1 counts that element's sites, in the structure's order.", "The formation energy is relative to fcc Sr (ferromagnetic in r²SCAN, unlike the real metal; the moments lower that metal by about 8 meV per Sr atom), fcc Al, O₂ molecules and F₂ molecules.", "Our list of phases has no other structure of this formula, so none was compared.", "The gap in r²SCAN is typically 20 to 30% too narrow, by our tests."], "structure": {"cell": {"a": 12.376, "c": 12.187}, "sites": [["Sr", "8c", 0, 0, 0.2993], ["Sr", "8d", 0.1057, 0.25, 0.125], ["Sr", "8d", 0.6403, 0.25, 0.125], ["Al", "4a", 0, 0, 0], ["Al", "8d", 0.3731, 0.25, 0.125], ["Al", "16e", 0.0163, 0.7301, 0.392], ["O", "16e", 0.0378, 0.2021, 0.7262], ["O", "16e", 0.048, 0.6021, 0.3373], ["O", "16e", 0.0669, 0.1907, 0.3119], ["O", "16e", 0.1474, 0.7153, 0.8309], ["F", "4b", 0, 0, 0.5]], "relaxed_in": "r²SCAN", "before_relaxation": {"source": "a guess, made by putting other elements into another crystal's structure, and relaxing or resizing it with learned potentials", "space_group": "I-42d", "cell": {"a": 12.39, "c": 12.19}, "sites": [["Sr", "8c", 0, 0, 0.2985], ["Sr", "8d", 0.1066, 0.25, 0.125], ["Sr", "8d", 0.6401, 0.25, 0.125], ["Al", "4a", 0, 0, 0], ["Al", "8d", 0.3732, 0.25, 0.125], ["Al", "16e", 0.0161, 0.7305, 0.3915], ["O", "16e", 0.0378, 0.2028, 0.7265], ["O", "16e", 0.0476, 0.6023, 0.3372], ["O", "16e", 0.0668, 0.1902, 0.3113], ["O", "16e", 0.1472, 0.715, 0.8311], ["F", "4b", 0, 0, 0.5]]}}, "values": {"formation_energy_eV_per_atom": -3.34, "energy_above_hull_meV_per_atom": 1, "cohesive_energy_eV_per_atom": 6.08, "band_gap_eV": 4.17, "gap_is_direct": true, "least_direct_gap_eV": 4.17, "density_g_per_cm3": 3.52, "volume_Å3_per_atom": 15.56, "magnetic_order": "none", "dimensions_of_bonding": 3, "is_polar": false, "nearest_neighbours_Å": {"Al–O": 1.72, "Sr–O": 2.44, "Sr–F": 2.45}, "neighbours": {"Sr1": "1 F at 2.45 Å and 6 O (2 at 2.51, 2 at 2.56 and 2 at 2.94 Å)", "Sr2 and Sr3": "6 O at 2.44 to 2.61 Å [distorted SrO₆ trigonal prism]", "Al1, Al2 and Al3": "4 O at 1.72 to 1.79 Å [AlO₄ tetrahedron, angles 102 to 116°]", "O1 and O4": "2 Al at 1.76 to 1.79 Å (144 to 146° apart) and 2 Sr at 2.55 to 2.61 Å", "O2": "2 Al at 1.75 and 1.76 Å (143° apart) and 2 Sr at 2.54 and 2.94 Å", "O3": "1 Al at 1.72 Å and 3 Sr (1 at 2.44, 1 at 2.47 and 1 at 2.51 Å)", "F": "2 Sr at 2.45 Å (180° apart)"}, "shortest_distances_of_other_pairs_Å": {"Sr–Al": 3.24, "Al–Al": 3.34, "Sr–Sr": 3.67}, "lowest_mixture_of_other_formulas": [{"formula": "Sr3Al4O9", "space_group": "P-1", "share_of_atoms": 0.64, "formation_energy_eV_per_atom": -3.296, "structure_is_by_analogy": true}, {"formula": "Sr2Al3O6F", "space_group": "P-1", "share_of_atoms": 0.24, "formation_energy_eV_per_atom": -3.451, "structure_is_by_analogy": true}, {"formula": "Sr3AlO4F", "space_group": "I4/mcm", "share_of_atoms": 0.12, "formation_energy_eV_per_atom": -3.352, "structure_is_from": "the Materials Project"}], "energy_above_that_mixture_meV_per_atom": 1}, "notes_on_the_results": {"notes": ["Through its 6 O and 1 F, Sr1 shares edges with 4 Sr and 3 Al, and corners with 1 Sr and 4 Al. Through their 6 O, Sr2 and Sr3 each share edges with 4 Sr and 3 Al, and corners with 4 Al. Through their 4 O, Al1 and Al2 each share edges with 2 Sr, and corners with 4 Sr and 4 Al (Al–O–Al 143 to 146°). Through its 4 O, Al3 shares edges with 3 Sr, and corners with 3 Sr and 3 Al (Al–O–Al 143 to 146°).", "The relaxed crystal is itself among the listed phases, one built by analogy with a form of Ca₆Al₇O₁₆F.", "No moments survive from a start with parallel spins.", "The band gap is direct, at Γ."]}, "run_times": {"relaxation_and_ground_state": ["The learned potential PET-MAD, first guess at the structure, which DFT may not use (60 atoms): 13 s on 4 vCPUs (Intel Xeon).", "r²SCAN single point, 2 runs (60 atoms): 18 s (16 k-points, spin-polarised) and 19 s (45 k-points) on 16 vCPUs (AMD EPYC).", "r²SCAN relaxation (60 atoms, 16 k-points, 5 steps): 21 s on 16 vCPUs (AMD EPYC).", "r²SCAN single point with band energies, 2 runs (60 atoms, 16 k-points): 14 s (bands at 3 k-points) and 21 s (bands at 13 k-points) on 16 vCPUs (AMD EPYC).", "Together these used 26 vCPU-minutes."]}}